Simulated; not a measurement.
{"material": "amorphous SiO₂/largely crystalline HfO₂ with an oxide layer of 75% Nb and 25% Ca", "family": "dipole layers between amorphous silica and largely crystalline hafnia", "design": {"dopant": "Ca", "codopant": "Nb", "share": 75}, "added_cations_1e14_per_cm2": {"Ca": 1.81, "Nb": 5.44}, "method": "Learned potentials made this structure. NEP89 quenched the two films, and PET-MAD relaxed them, and then, with every mass set to 25 u, melted the middle of the stack at 5000 K, held it at 3200 K for 4.5 ps, cooled it to 1400 K in 9 ps and then to 100 K, and relaxed it. r²SCAN at 500 eV (PAW, Γ point, dipole correction) then relaxed it for up to 12 steps, towards 0.12 eV/Å. Atoms tagged 0 stayed where the potentials put them, and those tagged 2 moved as one body. The undoped stacks' and crystalline oxides' values were calculated beforehand in the DFT code, with the same PAW files. A threshold shift is the vacuum step of a blank, which is the same stack with a layer of HfO₂, less this stack's.", "check_against_measurements": "This method missed its check: for six elements, differences between mean shifts were 0.32 V off, where 0.25 was allowed and predicting no change gives 0.44. That supports a large change's direction, and not its size. The other quantities are unchecked. No measured shift was compared for Ca. No measured shift was compared for Nb.", "limits": "There is no silicon channel, gate metal or fixed charge, and the layer was put at the interface by hand. The potentials have no explicit long-range electrostatics. PET-MAD's energies favour large dipoles more than r²SCAN's do, so it probably exaggerates differences between layers. The slab's free faces can set its gap. The melt's height is fixed by an assumed volume for each oxide, which the added thickness mostly repeats.", "note": "This is one small glass. Its step scatters from glass to glass by 0.6 to 1.2 V, depending on the layer, so only the mean of many is a prediction. A state's shares are as the DFT code divides it among the atoms, and another division would give other shares.", "zero_of_the_shifts": "The blank only adds HfO₂ to HfO₂, which should shift nothing, yet its vacuum step lies 0.26 ± 0.05 V from that of the stack with no layer, for an unknown cause. So the zero of these shifts is unsure by about that much, and those from the blank were mostly more negative than the measured ones.", "threshold_shift_of_all_cells_V": {"mean": -0.289, "standard_error": 0.073, "cells": 126, "mean_from_the_stack_with_no_layer": -0.029}, "r2SCAN": {"vacuum_step_hafnia_less_silica_eV": -0.89, "slab_gap_eV": 3.513, "highest_filled_state_shares": {"O": 0.95, "Si": 0.0, "Hf": 0.05, "Nb": 0.0, "Ca": 0.0}, "lowest_empty_state_shares": {"O": 0.31, "Si": 0.02, "Hf": 0.0, "Nb": 0.66, "Ca": 0.0}, "threshold_shift_V": -0.699, "largest_force_left_eV_per_angstrom": 0.115, "dopants": {"Ca": {"effective_coordination_number": 4.16, "oxygen_bond_angstrom": 2.336, "share_of_its_oxygens_on_Si": 0.0, "share_of_its_oxygens_on_Hf": 0.44}, "Nb": {"effective_coordination_number": 4.45, "oxygen_bond_angstrom": 1.899, "share_of_its_oxygens_on_Si": 0.42, "share_of_its_oxygens_on_Hf": 0.29}}, "Si_O_Si_bridges": 43, "oxygens_on_one_Si": 10, "O_O_bonds": 0}, "structure_from_the_learned_potentials": {"cell_angstrom": [10.5, 10.5, 30.0], "elements": "O Si O O Si O O O O O O O Si Si O O Si Si O O Si O O O O O O Si Si O Si Si O Si Si Si O Si O O O Si Si O O O O O Si Si O O Si Si O O O O O O Si O O O O Si O O O O Si O O O O Hf O O Hf O O O O O O O Hf O O O O O O Hf O O O O Hf O O O Hf Hf O O Hf Hf O O O O O O O O Hf O Hf O Hf Hf O Hf O Hf O Hf O Hf Hf O Hf O O Hf O Hf Hf O O Hf O Hf O O O Nb O Ca O O O O O Ca Nb O Nb Nb O Nb Nb O O O O O O", "tags": "1110101000100111000001001001111110110001010111110001001000010100101100101222221122111122212121221122121111222111111212221222212121112121222112111111111111111111111111111", "positions_angstrom": [[2.106, 2.729, 9.709], [2.258, 0.162, 14.614], [8.706, 2.391, 12.078], [10.174, 3.996, 5.47], [5.043, 2.496, 11.348], [6.128, 1.006, 5.947], [4.666, 3.612, 10.264], [4.032, 7.667, 8.571], [0.287, 7.834, 7.785], [8.171, 8.088, 8.135], [3.749, 2.108, 12.229], [9.475, 1.37, 5.861], [5.433, 10.312, 6.842], [3.205, 3.938, 9.704], [9.767, 8.595, 10.12], [8.966, 10.31, 11.937], [9.619, 8.668, 8.535], [2.504, 10.096, 7.103], [2.319, 4.42, 5.848], [2.261, 8.677, 6.301], [0.765, 8.012, 6.241], [6.98, 6.91, 10.239], [1.303, 0.606, 6.73], [10.314, 9.224, 5.63], [8.43, 7.801, 12.267], [5.412, 8.695, 6.524], [7.575, 3.194, 5.771], [1.711, 7.567, 12.034], [3.181, 2.687, 13.65], [1.044, 6.104, 12.418], [7.164, 6.872, 11.851], [9.028, 1.157, 11.057], [10.231, 4.008, 9.998], [4.936, 7.294, 7.267], [1.87, 4.742, 12.193], [0.722, 2.836, 10.536], [6.409, 2.52, 8.074], [6.594, 1.3, 9.135], [6.242, 6.45, 7.714], [2.63, 5.019, 10.772], [8.523, 5.543, 8.693], [9.549, 8.808, 11.706], [10.264, 0.127, 6.514], [8.072, 1.189, 9.765], [0.492, 8.596, 12.398], [5.905, 9.913, 13.335], [6.136, 3.131, 12.315], [0.277, 7.755, 16.962], [9.132, 2.937, 6.178], [0.816, 5.0, 6.102], [6.099, 10.469, 8.325], [2.074, 7.834, 10.449], [6.217, 2.586, 6.449], [9.75, 4.507, 8.567], [3.286, 9.965, 13.631], [9.269, 3.171, 7.782], [0.504, 5.069, 7.7], [4.152, 6.164, 6.39], [0.719, 6.55, 5.537], [4.23, 9.249, 10.752], [3.755, 4.588, 6.621], [0.039, 1.386, 10.536], [2.544, 9.824, 8.695], [3.454, 4.271, 8.184], [0.888, 9.826, 14.936], [7.463, 6.754, 8.707], [2.781, 4.279, 13.47], [5.642, 1.305, 10.454], [3.888, 0.28, 6.701], [4.923, 3.544, 6.122], [3.213, 8.634, 9.607], [9.679, 10.195, 7.977], [3.482, 1.8, 18.572], [2.81, 2.427, 22.51], [0.084, 2.418, 22.705], [4.214, 7.668, 23.001], [2.842, 0.67, 24.461], [8.094, 0.67, 24.462], [10.348, 4.178, 19.223], [8.67, 9.184, 15.641], [0.078, 5.915, 22.71], [8.088, 4.169, 24.476], [1.417, 4.146, 20.623], [6.707, 4.304, 20.6], [5.721, 1.086, 16.84], [6.015, 2.49, 19.087], [9.461, 4.165, 23.001], [2.838, 4.167, 24.471], [0.403, 0.663, 24.52], [10.117, 4.118, 17.107], [2.801, 5.912, 22.513], [9.226, 5.956, 18.97], [8.051, 5.913, 22.515], [7.832, 6.003, 20.402], [8.061, 2.429, 22.515], [0.084, 9.413, 22.702], [6.694, 0.609, 20.526], [1.462, 7.58, 20.59], [1.552, 2.418, 24.093], [8.091, 7.666, 24.466], [1.135, 9.435, 18.993], [5.649, 7.673, 24.53], [5.226, 7.733, 19.315], [10.437, 0.663, 19.288], [7.015, 2.745, 14.674], [9.172, 4.191, 20.879], [4.214, 4.169, 23.0], [6.803, 2.421, 24.098], [5.33, 9.418, 22.709], [7.195, 3.787, 16.954], [9.176, 0.564, 20.868], [1.21, 5.824, 18.714], [9.238, 7.77, 20.78], [3.963, 4.091, 20.666], [3.96, 7.692, 20.907], [0.399, 7.666, 24.525], [5.29, 4.446, 19.079], [5.654, 0.669, 24.523], [9.466, 7.664, 22.998], [5.647, 4.169, 24.529], [7.856, 9.417, 20.302], [4.22, 0.671, 22.997], [2.839, 7.666, 24.468], [6.798, 5.918, 24.101], [5.335, 2.422, 22.708], [7.646, 2.464, 20.414], [5.327, 5.921, 22.714], [2.573, 9.414, 20.409], [2.808, 9.416, 22.512], [2.548, 5.869, 20.362], [0.043, 7.628, 19.122], [9.218, 9.475, 18.636], [1.55, 9.413, 24.093], [1.428, 0.706, 20.712], [8.06, 9.416, 22.513], [2.576, 2.38, 20.426], [0.396, 4.165, 24.527], [9.471, 0.665, 22.995], [6.801, 9.418, 24.095], [3.996, 0.7, 20.815], [0.455, 0.711, 17.216], [1.547, 5.913, 24.097], [6.685, 7.739, 20.731], [5.25, 0.556, 19.04], [2.904, 0.455, 16.097], [7.589, 5.378, 12.389], [6.429, 9.347, 18.746], [5.613, 2.812, 16.188], [3.926, 6.086, 18.901], [1.259, 5.517, 16.474], [0.971, 3.4, 12.03], [1.967, 1.674, 14.045], [5.775, 7.351, 12.5], [1.11, 2.437, 18.883], [8.885, 1.451, 15.959], [7.14, 0.166, 15.055], [4.592, 8.917, 12.599], [6.441, 6.107, 18.812], [7.782, 3.648, 13.099], [10.225, 9.47, 16.421], [2.045, 3.351, 16.357], [2.123, 1.801, 17.2], [8.781, 3.234, 16.109], [4.615, 3.968, 17.194], [9.138, 4.108, 14.423], [3.93, 9.361, 18.905], [3.076, 7.596, 12.87], [4.358, 2.646, 14.757], [9.067, 2.393, 18.994]]}, "structure_after_r2SCAN": {"cell_angstrom": [10.5, 10.5, 30.0], "elements": "O Si O O Si O O O O O O O Si Si O O Si Si O O Si O O O O O O Si Si O Si Si O Si Si Si O Si O O O Si Si O O O O O Si Si O O Si Si O O O O O O Si O O O O Si O O O O Si O O O O Hf O O Hf O O O O O O O Hf O O O O O O Hf O O O O Hf O O O Hf Hf O O Hf Hf O O O O O O O O Hf O Hf O Hf Hf O Hf O Hf O Hf O Hf Hf O Hf O O Hf O Hf Hf O O Hf O Hf O O O Nb O Ca O O O O O Ca Nb O Nb Nb O Nb Nb O O O O O O", "tags": "1110101000100111000001001001111110110001010111110001001000010100101100101222221122111122212121221122121111222111111212221222212121112121222112111111111111111111111111111", "positions_angstrom": [[2.165, 2.754, 9.762], [2.457, 0.306, 14.727], [8.772, 2.443, 12.062], [10.174, 3.996, 5.47], [5.141, 2.58, 11.353], [6.128, 1.006, 5.947], [4.729, 3.678, 10.259], [4.032, 7.667, 8.571], [0.287, 7.834, 7.785], [8.171, 8.088, 8.135], [3.881, 2.192, 12.275], [9.475, 1.37, 5.861], [5.433, 10.312, 6.842], [3.254, 3.967, 9.717], [9.79, 8.61, 10.116], [9.023, 10.371, 11.925], [9.619, 8.668, 8.535], [2.504, 10.096, 7.103], [2.319, 4.42, 5.848], [2.261, 8.677, 6.301], [0.765, 8.012, 6.241], [6.989, 6.952, 10.239], [1.303, 0.606, 6.73], [10.314, 9.224, 5.63], [8.446, 7.892, 12.266], [5.412, 8.695, 6.524], [7.575, 3.194, 5.771], [1.765, 7.65, 12.044], [3.351, 2.812, 13.691], [1.141, 6.175, 12.44], [7.189, 6.959, 11.85], [9.062, 1.211, 11.033], [10.262, 4.037, 9.998], [4.936, 7.294, 7.267], [1.942, 4.804, 12.193], [0.767, 2.885, 10.561], [6.409, 2.52, 8.074], [6.594, 1.3, 9.135], [6.242, 6.45, 7.714], [2.678, 5.07, 10.759], [8.523, 5.543, 8.693], [9.588, 8.865, 11.696], [10.264, 0.127, 6.514], [8.084, 1.198, 9.754], [0.524, 8.659, 12.396], [6.046, 10.062, 13.196], [6.255, 3.23, 12.283], [0.449, 8.025, 17.004], [9.132, 2.937, 6.178], [0.816, 5.0, 6.102], [6.099, 10.469, 8.325], [2.102, 7.857, 10.45], [6.217, 2.586, 6.449], [9.75, 4.507, 8.567], [3.505, 10.081, 13.778], [9.269, 3.171, 7.782], [0.504, 5.069, 7.7], [4.152, 6.164, 6.39], [0.719, 6.55, 5.537], [4.259, 9.296, 10.736], [3.755, 4.588, 6.621], [0.076, 1.44, 10.522], [2.544, 9.824, 8.695], [3.454, 4.271, 8.184], [1.067, 10.015, 15.028], [7.463, 6.754, 8.707], [2.904, 4.375, 13.437], [5.666, 1.349, 10.462], [3.888, 0.28, 6.701], [4.923, 3.544, 6.122], [3.239, 8.655, 9.613], [9.679, 10.195, 7.977], [3.741, 2.08, 18.572], [3.103, 2.722, 22.518], [0.378, 2.714, 22.713], [4.508, 7.964, 23.008], [3.136, 0.965, 24.469], [8.387, 0.966, 24.47], [10.618, 4.46, 19.228], [8.832, 9.439, 15.668], [0.371, 6.211, 22.718], [8.381, 4.465, 24.484], [1.692, 4.437, 20.629], [6.982, 4.598, 20.603], [5.964, 1.318, 16.853], [6.303, 2.778, 19.08], [9.754, 4.461, 23.009], [3.131, 4.463, 24.479], [0.697, 0.959, 24.528], [10.321, 4.386, 17.085], [3.095, 6.208, 22.521], [9.508, 6.236, 18.989], [8.345, 6.208, 22.523], [8.11, 6.292, 20.414], [8.354, 2.724, 22.523], [0.378, 9.709, 22.71], [6.968, 0.901, 20.54], [1.755, 7.853, 20.596], [1.845, 2.713, 24.101], [8.384, 7.962, 24.474], [1.403, 9.72, 19.026], [5.943, 7.968, 24.538], [5.515, 8.023, 19.332], [10.722, 0.961, 19.31], [7.176, 2.919, 14.659], [9.454, 4.476, 20.886], [4.507, 4.465, 23.008], [7.096, 2.717, 24.106], [5.624, 9.713, 22.717], [7.418, 4.035, 16.898], [9.456, 0.848, 20.874], [1.49, 6.099, 18.708], [9.521, 8.076, 20.78], [4.25, 4.379, 20.66], [4.25, 7.984, 20.915], [0.693, 7.962, 24.533], [5.58, 4.741, 19.07], [5.947, 0.965, 24.531], [9.759, 7.96, 23.006], [5.94, 4.465, 24.537], [8.13, 9.714, 20.315], [4.513, 0.967, 23.005], [3.132, 7.962, 24.476], [7.091, 6.214, 24.109], [5.628, 2.718, 22.716], [7.92, 2.754, 20.425], [5.621, 6.216, 22.722], [2.859, 9.705, 20.422], [3.102, 9.712, 22.52], [2.838, 6.146, 20.365], [0.33, 7.902, 19.145], [9.485, 9.785, 18.616], [1.844, 9.709, 24.101], [1.712, 1.008, 20.722], [8.354, 9.712, 22.521], [2.863, 2.672, 20.431], [0.69, 4.46, 24.535], [9.764, 0.961, 23.003], [7.094, 9.714, 24.103], [4.28, 0.997, 20.822], [0.687, 1.004, 17.234], [1.84, 6.209, 24.105], [6.967, 8.03, 20.751], [5.528, 0.845, 19.05], [3.123, 0.655, 16.183], [7.643, 5.483, 12.383], [6.717, 9.636, 18.765], [5.818, 3.041, 16.214], [4.218, 6.374, 18.91], [1.464, 5.813, 16.473], [1.023, 3.472, 12.046], [2.146, 1.803, 14.115], [5.811, 7.44, 12.522], [1.383, 2.735, 18.89], [9.078, 1.684, 15.963], [7.33, 0.397, 14.928], [4.683, 9.047, 12.591], [6.736, 6.399, 18.821], [7.902, 3.757, 13.072], [10.357, 9.742, 16.507], [2.25, 3.618, 16.327], [2.359, 2.086, 17.203], [9.011, 3.472, 16.071], [4.849, 4.241, 17.199], [9.309, 4.256, 14.336], [4.211, 9.65, 18.925], [3.114, 7.778, 12.881], [4.532, 2.832, 14.793], [9.334, 2.681, 19.006]]}, "run_times": ["melt and quench of 2 cells with the learned potential PET-MAD, 64 runs (169 atoms): 3,051 to 6,367 s each on 4 vCPUs (AMD EPYC).", "r²SCAN relaxation, 128 runs (169 atoms): 98 to 828 s each on 16 vCPUs (AMD EPYC, Intel Xeon).", "HSE06 single point, 3 runs (169 atoms): 492 to 898 s each on 16 vCPUs (AMD EPYC, Intel Xeon)."]}